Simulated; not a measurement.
{"formula": "Sc7Co2Te2", "space_group": "Imm2", "property": "Bader charges", "method": {"name": "r²SCAN, with Bader's analysis of the density", "program": "our DFT code", "known_error": "In our tests on over 100 crystals, our DFT code's and VASP's mean charges of an element differed by 0.01 e in the median, and by about 0.3 e at most, in perchlorates, where our DFT code's match a calculation with all the electrons."}, "notes": ["Sites are numbered by element in the order of the structure's list, and are given only where an element's atoms differ by 0.05 e or more.", "A Bader charge is not an oxidation state: in a salt it's usually smaller, and in an alloy it also counts how the atoms share the space.", "Our own script averages the atoms' charges, and gives any maximum of the density on a bond between two like atoms of a non-metal or metalloid to those atoms.", "Electrons between the atoms, as in an electride, count as an atom's unless the density has a maximum there.", "The values leave out spin–orbit coupling."], "caution": "The crystal's structure or ground state is in some doubt; see the notes after the results.", "structure": {"cell": {"a": 3.646, "b": 14.533, "c": 8.848}, "sites": [["Sc", "2a", 0, 0, 0], ["Sc", "4d", 0, 0.1361, 0.417], ["Sc", "4d", 0, 0.3134, 0.6262], ["Sc", "4d", 0, 0.3501, 0.2702], ["Co", "4d", 0, 0.2369, 0.9354], ["Te", "2a", 0, 0, 0.6654], ["Te", "2b", 0, 0.5, 0.7638]], "relaxed_in": "r²SCAN", "starting_structure": "a calculated one, made by putting other elements into a structure from the Materials Project or the Crystallography Open Database and relaxing it with the learned potential PET-OMat"}, "values": {"mean_charges_e": {"Sc": 1.29, "Co": -2.91, "Te": -1.62}, "charges_of_unlike_sites_e": {"Sc1": 1.12, "Sc2": 1.37, "Sc3": 1.26, "Sc4": 1.34, "Te1": -1.55, "Te2": -1.69}, "mean_basin_volumes_Å3": {"Sc": 13.9, "Co": 32.7, "Te": 35.9}}, "ground_state": {"method": "r²SCAN", "program": "our DFT code", "energy_above_hull_meV_per_atom": 30, "magnetic_order": "antiferromagnetic"}, "notes_on_the_results": {"notes": ["The remaining notes are on the crystal's structure and ground state.", "DFT often gives a metal weak moments that the real one lacks, so this one's may not be real.", "In its magnetic order, a distortion shifts atoms by up to 0.02 Å, which is averaged out in the structure that is given."]}, "run_times": {"this_property": ["Our DFT code, r²SCAN single point with Bader charges, with its SCF unconverged (22 atoms, 270 k-points, spin-polarised): 17 min on 16 vCPUs (AMD EPYC).", "Our DFT code, r²SCAN single point with Bader charges (22 atoms, 270 k-points, spin-polarised): 14 min on 32 vCPUs (AMD EPYC).", "Together these used 12 vCPU-hours."]}}